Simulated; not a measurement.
{"formula": "C14H10Cl2O2", "space_group": "P-1", "property": "spin–orbit splittings at the band edges", "method": {"name": "r²SCAN with spin–orbit coupling", "program": "dft", "known_error": "In our tests on 11 semiconductors with no atom heavier than tellurium, r²SCAN's split-off energies were typically 5% under the measured ones (in Carrier and Wei, arXiv:cond-mat/0403409), while its gaps are usually too narrow, and its spin splittings have had only one test against measurement (Sakano et al., arXiv:1205.3005)."}, "notes": ["The bands, and so the gap, were made self-consistent with spin–orbit coupling, with no atom moved.", "The crystal has an inversion, which with time reversal keeps every level twofold, so no band's spins are split.", "Coordinates of k are in the reciprocal axes of the conventional cell.", "The remaining notes are on the crystal's structure and ground state.", "In a crystal of molecules, the gap in r²SCAN+rVV10 was typically 35 to 45% narrower than by G₀W₀ in our tests."], "structure": {"cell": {"a": 7.103, "b": 7.721, "c": 10.701, "alpha": 94.88, "beta": 102.61, "gamma": 91.3}, "sites": [["C", "2i", 0.0094, 0.1669, 0.2084], ["C", "2i", 0.0359, 0.1044, 0.6901], ["C", "2i", 0.0246, 0.4704, 0.1655], ["C", "2i", 0.0234, 0.7989, 0.4145], ["C", "2i", 0.1078, 0.2998, 0.5389], ["C", "2i", 0.1008, 0.0037, 0.2558], ["C", "2i", 0.113, 0.3234, 0.2128], ["C", "2i", 0.1716, 0.5394, 0.8903], ["C", "2i", 0.1877, 0.8402, 0.8497], ["C", "2i", 0.2327, 0.1125, 0.7494], ["C", "2i", 0.2779, 0.6951, 0.899], ["C", "2i", 0.3018, 0.3053, 0.5993], ["C", "2i", 0.2926, 0.0147, 0.866], ["C", "2i", 0.365, 0.2123, 0.7052], ["H", "2i", 0.0569, 0.3718, 0.4565], ["H", "2i", 0.0388, 0.8623, 0.0908], ["H", "2i", 0.1102, 0.5899, 0.1713], ["H", "2i", 0.234, 0.0356, 0.3274], ["H", "2i", 0.2395, 0.425, 0.9285], ["H", "2i", 0.2362, 0.0457, 0.0407], ["H", "2i", 0.4035, 0.383, 0.5633], ["H", "2i", 0.4308, 0.7049, 0.9437], ["H", "2i", 0.4489, -0.0004, 0.887], ["H", "2i", 0.5167, 0.2163, 0.7529], ["O", "2i", 0.16, 0.9028, 0.1503], ["O", "2i", 0.2407, 0.1206, 0.9715], ["Cl", "2i", 0.2662, 0.7964, 0.4899], ["Cl", "2i", 0.361, 0.3381, 0.2758]], "relaxed_in": "r²SCAN+rVV10", "starting_structure": "a measured one from the Crystallography Open Database"}, "values": {"r²SCAN_gap_without_the_coupling_eV": 3.72, "r²SCAN_gap_with_the_coupling_eV": 3.72, "valence_top_at": "zone-boundary point k = (0, 0, 0.5)", "conduction_bottom_at": "near k = (−0.17, 0.29, 0.12)", "valence_spin_splitting_meV": 0, "valence_spin_splitting_coefficient_α_eV_Å": 0, "conduction_spin_splitting_meV": 0, "conduction_spin_splitting_coefficient_α_eV_Å": 0}, "ground_state": {"method": "r²SCAN+rVV10", "program": "dft", "energy_above_hull_meV_per_atom": 224, "magnetic_order": "none"}, "notes_on_the_results": {"notes": ["Without the coupling, neither edge is a threefold level that lies clear of the other bands, so no split-off energy is given.", "The remaining notes are on the crystal's structure and ground state.", "Its volume ends 6% smaller than in the measured structure from which it began. The calculation leaves out thermal and zero-point expansion."]}, "run_times": {"this_property": ["r²SCAN single point, 2 runs (56 atoms): 17 s (18 k-points) and 17 s (72 k-points) on 16 vCPUs.", "r²SCAN single point with band energies, 3 runs (56 atoms, 18 k-points): from 9 s (bands at 15 k-points) to 23 s (bands at 82 k-points) on 16 vCPUs (AMD EPYC), summing to 49 s.", "r²SCAN+SOC single point with band energies (56 atoms, 18 k-points, with a search for the band edges over many further k-points): 35 s on 16 vCPUs (Intel Xeon).", "Together these used 31 vCPU-minutes."]}}